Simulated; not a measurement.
{"formula": "CaRhCu", "space_group": "Imma", "property": "magnetic ground state among collinear orders", "method": {"name": "r²SCAN", "program": "dft", "known_error": "On metals with no moment on V to Ni or in an f shell in our tests, it told rightly whether a magnet has a net moment or is an antiferromagnet in 4 of 7, gave moments to 7 of 18 that have no magnetic order, and made weak magnets' moments several times too large. Its competing phases and elements may have used any of our builds. Put on one zero, their energies agreed within 0.13 meV per atom in nine of ten, but about one magnetic run in fifty ended in another state."}, "structure": {"cell": {"a": 5.101, "b": 5.412, "c": 7.37}, "sites": [["Ca", "4e", 0, 0.25, 0.6271], ["Rh", "4a", 0, 0, 0], ["Cu", "4c", 0.25, 0.25, 0.25]], "relaxed_in": "r²SCAN", "starting_structure": "a calculated one from the Alexandria database"}, "values": {"magnetic_order": "none", "kind_of_order_is_decided_in_this_method": true, "net_moment_μB_per_formula_unit": 0.0}, "ground_state": {"method": "r²SCAN", "program": "dft", "energy_above_hull_meV_per_atom": 0}, "notes_on_the_results": {"notes": ["No lower state came from starting with parallel or opposed spins."]}}